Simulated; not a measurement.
{"fragment": "Al(C2H5)3F", "formula": "AlC6H15F", "face": "Al₃Ta(110)", "about": "Part of a network of reactions for the thermal atomic layer deposition of Al3Ta on itself. The slab was cut from the crystal at rev-vdW-DF2's lattice (a = 3.846, c = 8.550 Å), and is 8.1 Å thick, with its lowest 57% of atoms held and Al outermost. In rev-vdW-DF2 it had the lowest surface energy of 23 endings of 9 low-index faces that aren't polar, each in its smallest cell, at chemical potentials midway between those of the film's equilibria with its two neighbouring solids. In rev-vdW-DF2's tests of this slab with Cl, CO and an adatom, a finer k-mesh than the energies' moved an energy of adsorption by up to 0.01 eV (0.7%), a wider cell (where the site was the same) by 0.01 eV (0.6%), and more held layers by 0.04 eV (2.3%), where the percentages are of those energies' mean size.", "method": "Plane-wave PAW DFT. rev-vdW-DF2 made the structures and vibrations, from starts that learned potentials proposed, and r²SCAN+rVV10, optB88-vdW and RPBE are single points on those structures. optB88-vdW is close kin to rev-vdW-DF2, so their agreement shows little, and RPBE has no dispersion, so it binds large fragments too weakly. A star marks what is adsorbed. Each fragment is alone in its cell on a clean face, where a film that grows is crowded and rough. Energies are electronic, with no zero-point energy unless they say so. The slab is Al66Ta18, with its lowest 48 atoms held, in a cell of 1.40 nm² by 27.5 Å, with a dipole correction. Its k-mesh is 2×2 shifted for structures and 3×3 for energies, which are extrapolated from a Gaussian smearing of 0.2 eV. Each energy had a search for lower electronic states. rev-vdW-DF2's also tested for a magnet, and the other methods have spin only where it found one. Free molecules and solids were relaxed in rev-vdW-DF2 too, in cells and meshes of their own, and each method has one cutoff for them and the slab. Atoms count as bonded within 1.22 times the sum of their covalent radii plus 0.1 Å, and hollows of different stacking aren't told apart. Wavenumbers are with the slab held still, so by the reduced mass the stretch of a bond to one of its atoms is too low, by up to about half where that atom is much the lighter.", "search": "The learned potential PET-MAD relaxed 64 starts, which were made by docking it at random sites. It then tried 32 changes to the lowest. Another learned potential relaxed 96 more starts. DFT relaxed 5 of the proposed structures.", "known_errors": ["Against 9 binding energies of H, O and small molecules on Ru, Rh and Ir, derived from measurements, the mean absolute error was 0.33 eV (29% of the mean size) in rev-vdW-DF2, 0.49 (43%) in r²SCAN+rVV10, 0.33 (29%) in optB88-vdW and 0.29 (25%) in RPBE. In rev-vdW-DF2, all of them were too strong. RPBE's error is mostly that of NH₃ and two alkanes, which it binds too weakly or not at all. In rev-vdW-DF2, 7 differences between them of over 0.2 eV (0.61 on average) were 25% off, and 100% had the right sign. So rev-vdW-DF2 missed our pass mark (0.2 eV and 25%, with differences under 50% off and 85% right in sign). Trends between faces are barely tested. No measured case had a halogen, a precursor or a large ligand, or was on Mo or a compound.", "In all 26 whole reactions that were checked against tabulated enthalpies (of metal halides, carbonyls and RuO₄), all four methods put the way from the gaseous precursor to the film too far uphill, by a mean 1.6 to 1.9 eV a molecule (47% to 57% of the mean size). Their spread doesn't show this error, and how it's shared among the steps is unknown.", "A random 75 early fragments were searched again, about three times as hard and from another seed. In rev-vdW-DF2 that found a state over 0.1 eV lower (3% of a mean formation energy) in 6 of them, by at most 0.8 eV. The larger ones among them had had about 50 to 65 starts on PET-MAD, where later ones have 112."], "first_starts_that_became_something_else_on_PET-MAD": {"Al(C2H5)2F* + C2H5*": 14, "Al(C2H5)2* + C2H5* + F*": 1}, "formation_energy_eV": {"reaction": "Al(solid) + 6 CH4(g) + HF(g) → Al(C2H5)3F* + 5 H2(g)", "rev-vdW-DF2": 1.22, "r²SCAN+rVV10": 1.52, "optB88-vdW": 0.76, "RPBE": 3.02, "range": "2.26 eV, 139% of their mean size (0.76 eV without RPBE)", "signs": "agree"}, "in_rev-vdW-DF2": {"bonded": "F to 1 Al", "bonds_to_the_slab_Å": {"F23–Al(s)": [1.83]}, "own_bonds_Å": {"Al1–C2": 2.04, "C2–C5": 1.52, "Al1–C9": 1.98, "C9–C12": 1.54, "Al1–C16": 1.98, "C16–C19": 1.54, "Al1–F23": 1.89}, "bader_charge_e": -0.98, "bader_charges_e": {"Al1": 2.32, "C2": -0.63, "C5": 0.03, "C9": -0.63, "C12": 0.03, "C16": -0.64, "C19": 0.03, "F23": -0.95}, "work_function_eV": {"clean": 4.01, "with_it": 4.39}, "largest_move_of_a_slab_atom_Å": 0.16, "poses_and_their_eV_above_it_on_the_structures_mesh": [["F to 1 Al", 0.0], ["F to 1 Al", 0.03]], "structure_Å": "Al1 0.00 0.00 3.60; C2 1.78 0.03 2.62; H3 1.71 0.98 2.04; H4 1.59 -0.86 1.96; C5 3.12 -0.12 3.33; H6 3.14 -1.02 3.96; H7 3.99 -0.19 2.65; H8 3.31 0.75 3.98; C9 -0.39 -1.78 4.39; H10 -1.46 -1.83 4.65; H11 0.14 -1.88 5.35; C12 -0.02 -2.96 3.48; H13 -0.25 -3.94 3.92; H14 -0.56 -2.90 2.52; H15 1.06 -2.97 3.23; C16 -0.53 1.69 4.48; H17 -1.56 1.59 4.86; H18 0.09 1.84 5.38; C19 -0.44 2.94 3.59; H20 0.58 3.11 3.21; H21 -0.74 3.87 4.11; H22 -1.09 2.85 2.70; F23 -0.98 0.00 1.99; Al(s) -0.90 0.00 0.16"}, "run_times": ["a search for a fragment's poses with the learned potential PET-MAD (107 atoms): 547 s on 16 vCPUs (AMD EPYC).", "relaxations with a learned potential, and not DFT (107 atoms): 37 s on one shared H100.", "rev-vdW-DF2 relaxation of a slab, 6 runs (84 to 107 atoms): 35 to 269 s each on 16 vCPUs (AMD EPYC, Intel Xeon).", "rev-vdW-DF2 single point on a slab, with a search for lower electronic states, 3 runs (84 to 107 atoms): 17 to 386 s each on 16 vCPUs (AMD EPYC, Intel Xeon).", "r²SCAN+rVV10 single point on a slab, with a search for lower electronic states, 2 runs (84 to 107 atoms): 101 to 226 s each on 16 vCPUs (AMD EPYC).", "optB88-vdW single point on a slab, with a search for lower electronic states, 2 runs (84 to 107 atoms): 38 to 75 s each on 16 vCPUs (AMD EPYC).", "RPBE single point on a slab, with a search for lower electronic states, 2 runs (84 to 107 atoms): 43 to 50 s each on 16 vCPUs (AMD EPYC).", "rev-vdW-DF2 force constants of an adsorbate by finite differences in the DFT code, 4 runs (107 atoms): 514 to 1,738 s each on 16 vCPUs (AMD EPYC, Intel Xeon)."]}